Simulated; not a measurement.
{"formula": "MgPdCuGa", "space_group": "F-43m", "property": "Bader charges", "method": {"name": "r²SCAN, with Bader's analysis of the density", "program": "our DFT code", "known_error": "In our tests on over 100 crystals, our DFT code's and VASP's mean charges of an element differed by 0.01 e in the median, and by about 0.3 e at most, in perchlorates, where our DFT code's match a calculation with all the electrons."}, "notes": ["A Bader charge is not an oxidation state: in a salt it's usually smaller, and in an alloy it also counts how the atoms share the space.", "Our own script averages the atoms' charges, and gives any maximum of the density on a bond between two like atoms of a non-metal or metalloid to those atoms.", "Electrons between the atoms, as in an electride, count as an atom's unless the density has a maximum there."], "values": {"mean_charges_e": {"Mg": 1.61, "Pd": -1.22, "Cu": -0.45, "Ga": 0.07}, "mean_basin_volumes_Å3": {"Mg": 5.3, "Pd": 21.4, "Cu": 15.8, "Ga": 15.2}}, "structure": {"cell": {"a": 6.132}, "sites": [["Mg", "4a", 0, 0, 0], ["Pd", "4c", 0.25, 0.25, 0.25], ["Cu", "4d", 0.75, 0.75, 0.75], ["Ga", "4b", 0.5, 0.5, 0.5]], "relaxed_in": "r²SCAN", "starting_structure": "a calculated one from the Open Quantum Materials Database"}, "ground_state": {"method": "r²SCAN", "program": "our DFT code", "energy_above_hull_meV_per_atom": 43, "magnetic_order": "none"}, "run_times": {"this_property": ["Our DFT code, r²SCAN single point with Bader charges (4 atoms, 15×15×15 k-mesh): 13 s on 4 vCPUs (AMD EPYC)."]}}